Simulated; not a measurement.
{"formula": "VI2", "space_group": "R-3m", "property": "refractive index and optical absorption", "method": {"name": "r²SCAN+U+rVV10 by independent particles, moved to HSE06's gap, without excitons, local fields, phonons or spin–orbit coupling", "program": "dft", "known_error": "We have no test on magnets, and in our tests on 54 other crystals with direct gaps over 1.2 eV, it missed the refractive index measured below the gap by 3% on average."}, "notes": ["The onsets share the error of HSE06's gap. In our tests on 44 magnetic insulators of 3d metals, HSE06 missed the measured gap, mostly an edge of absorption, by 0.7 eV on average, and was usually too wide.", "The remaining notes are on the crystal's structure and ground state.", "In our tests on five chlorides and bromides, the gap in r²SCAN with a U was up to 1.5 eV too narrow.", "r²SCAN+U+rVV10 can choose the wrong magnetic order, or give one to a crystal that really has none."], "caution": "Some of these results are doubtful; see the notes after them.", "structure": {"cell": {"a": 4.083, "c": 40.653}, "sites": [["V", "3a", 0, 0, 0], ["V", "3b", 0, 0, 0.5], ["I", "6c", 0, 0, 0.1268], ["I", "6c", 0, 0, 0.2934]], "relaxed_in": "r²SCAN+U+rVV10 (U = 1 eV on V)", "starting_structure": "a calculated one from the Open Quantum Materials Database"}, "values": {"refractive_index_at_long_wavelengths": 2.14, "electronic_permittivity": 4.59, "refractive_index_at_589_nm": 2.22, "refractive_index_at_589_nm_by_polarisation": {"across c": 2.25, "along c": 2.16}, "birefringence_at_long_wavelengths": 0.078, "birefringence_at_589_nm": 0.093, "abbe_number": 21, "onset_of_direct_absorption_at_1_per_μm_eV": 3.75, "onset_above_band_gap_eV": 0.08, "onset_of_direct_absorption_at_10_per_μm_eV": 3.97, "direct_absorption_at_589_nm_per_μm": 0, "efficiency_of_an_ideal_solar_cell_0.5_μm_thick_by_direct_absorption_percent": 0.4}, "ground_state": {"method": "r²SCAN+U+rVV10", "program": "dft", "energy_above_hull_meV_per_atom": 0, "magnetic_order": "antiferromagnetic", "kind_of_order_is_decided_in_this_method": false}, "notes_on_the_results": {"notes": ["Every transition is moved up by 0.94 eV, which makes the least direct gap 3.74 eV, as in HSE06. The band gap in HSE06 is 3.68 eV, and without phonons nothing is absorbed between the two.", "The transition across r²SCAN+U+rVV10's least direct gap is weak: its Kane energy 2|p|²/m is 0.11 eV, as a mean over polarisations (0.01 across c and 0.31 along c). That is summed over the 2 transitions within about 0.03 eV of the lowest. The first transition at that point whose mean Kane energy is 1 eV or more lies 1.50 eV higher.", "The polarisations' onsets lie close together: their spread, from where one reaches 1 per μm to where all do, is 0.08 eV.", "Up to 11 eV, the mean ε₂, smoothed by 0.1 eV, has peaks of 1.5 at 4.1 eV, 6.7 at 6.5 eV and 8.3 at 8.9 eV.", "In a magnet one shift for all transitions is crude, and those within an ion's own shell, which colour many such crystals, are missing. Its magnetic order, with its orbitals, has less symmetry than the given structure, and so adds to any difference between polarisations. Domains, or warmth, would average that part out. Local fields would lower the index and the absorption most for light polarised perpendicular to its layers. In our tests on four layered semiconductors, that index less the one within the layers was 0.2 to 0.6 too high, so a large birefringence may be half the real one, and a small one many times too small or of the wrong sign. If p, d or f levels of I form a band edge, spin–orbit coupling mixes them, which can brighten a weak or forbidden transition, though not one that parity forbids.", "The order of its spins splits polarisations that the given structure makes alike, so the spread of the onsets is unsure, and the birefringence may owe something to that order.", "The remaining notes are on the crystal's structure and ground state.", "In its magnetic order, a distortion strains the crystal by up to 0.4% and shifts atoms by up to 0.02 Å, which is averaged out in the structure that is given."]}, "run_times": {"this_property": ["HSE06 single point with band energies (24 atoms, 15 k-points, bands at 10 k-points, spin-polarised): 3.9 min on 32 vCPUs (Intel Xeon).", "r²SCAN+U+rVV10 single point with independent-particle optics (24 atoms, 128 k-points, 64-point k-mesh for the optics, 363 bands, k·p interpolation between the k-points, spin-polarised): 8.1 min on 16 vCPUs (Intel Xeon).", "r²SCAN+U+rVV10 single point with independent-particle optics (24 atoms, 128 k-points, 1 k-point for the optics, 95 empty bands, spin-polarised): 5.7 min on 16 vCPUs (Intel Xeon).", "Together these used 5.8 vCPU-hours."]}}